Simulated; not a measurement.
{"formula": "La3Cu4Ge4", "space_group": "Immm", "property": "relaxed structure and formation energy", "method": {"name": "r²SCAN", "program": "dft", "known_error": "On alloys and other crystals with few anions or none in our tests, it missed measured formation enthalpies by 0.05 eV per atom and volumes by 1.5% on average. Its competing phases and elements may have used any of our builds. Put on one zero, their energies agreed within 0.13 meV per atom in nine of ten, but about one magnetic run in fifty ended in another state."}, "notes": ["A learned potential took the relaxation's first steps, and DFT finished it. No distortion of lower symmetry was looked for, except any that an order of spins or orbitals brings, so the crystal may be unstable against one.", "The hull is built from a list of measured and predicted phases of these elements, in the same method. Most of those were relaxed by a learned potential and then loosely by DFT, which in a few left the potential's cell as it was.", "In our tests the cohesive energies of 22 transition metals missed by 0.4 eV per atom on average, and a compound carries its elements' errors in proportion.", "The states at the Fermi level are averaged over about 0.1 eV.", "A label such as La1 counts that element's sites, in the structure's order.", "The formation energy is relative to double hcp La, fcc Cu and diamond Ge."], "values": {"formation_energy_eV_per_atom": -0.682, "energy_above_hull_meV_per_atom": 0, "cohesive_energy_eV_per_atom": 4.58, "band_gap_eV": 0.0, "states_at_fermi_level_per_eV_per_atom": 0.38, "unenhanced_sommerfeld_coefficient_mJ_per_K2_per_mol_of_atoms": 0.89, "density_g_per_cm3": 7.18, "volume_Å3_per_atom": 20.23, "magnetic_order": "none", "dimensions_of_bonding": 3, "is_polar": false, "nearest_neighbours_Å": {"Cu–Ge": 2.39, "La–Cu": 3.17}, "neighbours": {"La1": "4 Cu at 3.20 Å and 8 Ge at 3.28 Å", "La2": "8 Cu (2 at 3.17, 2 at 3.19 and 4 at 3.32 Å) and 6 Ge (4 at 3.20 and 2 at 3.27 Å) [1 more Ge at 3.67 Å]", "Cu1": "4 Ge (2 at 2.50 and 2 at 2.51 Å), 4 Cu at 3.02 Å and 4 La (2 at 3.17 and 2 at 3.19 Å)", "Cu2": "3 Ge (2 at 2.39 and 1 at 2.42 Å) and 6 La (2 at 3.20 and 4 at 3.32 Å)", "Ge1": "2 Cu at 2.39 Å, 1 Ge at 2.55 Å and 6 La (2 at 3.27 and 4 at 3.28 Å)", "Ge2": "5 Cu (1 at 2.42, 2 at 2.50 and 2 at 2.51 Å) and 4 La at 3.20 Å [1 more La at 3.67 Å]"}, "lowest_mixture_of_other_formulas": [{"formula": "LaCuGe", "space_group": "P6_3/mmc", "share_of_atoms": 0.545, "formation_energy_eV_per_atom": -0.743, "structure_is_by_analogy": true}, {"formula": "LaCu2Ge2", "space_group": "I4/mmm", "share_of_atoms": 0.455, "formation_energy_eV_per_atom": -0.601, "structure_is_from": "the Materials Project"}], "energy_above_that_mixture_meV_per_atom": -3}, "structure": {"cell": {"a": 4.286, "b": 4.255, "c": 24.399}, "sites": [["La", "2a", 0, 0, 0], ["La", "4j", 0.5, 0, 0.3467], ["Cu", "4i", 0, 0, 0.2499], ["Cu", "4j", 0.5, 0, 0.0972], ["Ge", "4i", 0, 0, 0.4478], ["Ge", "4j", 0.5, 0, 0.1964]], "relaxed_in": "r²SCAN", "before_relaxation": {"source": "a calculated one from the Open Quantum Materials Database", "space_group": "Immm", "cell": {"a": 4.281, "b": 4.286, "c": 24.573}, "sites": [["La", "2a", 0, 0, 0], ["La", "4j", 0.5, 0, 0.3473], ["Cu", "4i", 0, 0, 0.2498], ["Cu", "4j", 0.5, 0, 0.0969], ["Ge", "4i", 0, 0, 0.4479], ["Ge", "4j", 0.5, 0, 0.196]]}}, "notes_on_the_results": {"notes": ["Another structure of this formula, one built by analogy with a form of Nd₃Cu₄Ge₄, in space group Immm too but with its atoms arranged differently, lies 49 meV per atom above the crystal.", "The relaxed crystal is itself among the listed phases, one from OQMD.", "No lower state came from starting with parallel or opposed spins."]}, "run_times": {"relaxation_and_ground_state": ["The learned potential PET-MAD, first guess at the structure, which DFT may not use (11 atoms): 16 s on 4 vCPUs (AMD EPYC).", "r²SCAN single point, 8 runs (11 atoms): from 10 s (128 k-points, light settings) to 28 s (400 k-points) on 4 vCPUs (AMD EPYC), summing to 2.4 min.", "r²SCAN single point, 4 runs (22 atoms, spin-polarised, light settings): from 18 s (64 k-points) to 28 s (100 k-points) on 16 vCPUs (AMD EPYC), summing to 94 s.", "r²SCAN relaxation (11 atoms, 200 k-points, 5 steps): 15 s on 16 vCPUs (AMD EPYC).", "r²SCAN single point with band energies (11 atoms, 200 k-points, bands at 174 k-points): 19 s on 16 vCPUs (AMD EPYC).", "Together these used 45 vCPU-minutes."]}}